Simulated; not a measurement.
{"formula": "HTeO3", "space_group": "Pna2_1", "property": "point defect", "of": {"defect": "N on O's site", "site": ["O", "4a", 0.2323, 0.0048, 0.6764]}, "method": {"name": "HSE06 supercell at one k-point, with the atoms held where r²SCAN+rVV10 left them after a search in PBEsol, and corrected for its size", "program": "VASP 6.6.1, with our DFT code for the band gap and the permittivities, and pydefect 0.10.1 for the correction", "known_error": "Only two deep acceptors' levels were checked, which were 0.06 and 0.13 eV deeper than measured; it binds localised holes less deeply than our study in r²SCAN, by up to 2 eV in the widest gaps."}, "notes": ["Charges from +1 to −1 were calculated, in a supercell of 80 atoms whose images lie 9.3 Å apart. There, at one mean-value k-point, away from Γ, VASP relaxed twelve defect structures with PBEsol, and then, with r²SCAN+rVV10, the best at each charge that the defect held. A relaxation stops, often at its first step in the second functional, once it is predicted to gain under 4 meV more in the first or 8 meV in the second, and that gain is counted. One that runs out of steps may have up to 50 meV left. The size correction (after Kumagai and Oba) uses a static permittivity of 9.2 to 14.8 by axis. Of three sites it is on the one that is lowest at a charge of −1, by 0.66 and 0.72 eV in PBEsol. Its other charges were started only there, and on another site its levels may differ. Of the six sites that O has, only three were calculated.", "VASP then ran HSE06 on four of the defect's structures and on the perfect cell, with the atoms held. Those are the states that were stable in r²SCAN or might become so, and the hybrid hasn't tested any other charge. The valence-band top is the perfect cell's highest level, moved by r²SCAN's step from its k-point to the true top, and the gap of 4.0 eV is HSE06's by our DFT code. These values leave out spin–orbit coupling, which hardly changes the ground state's gap.", "Only the nearest neighbours are listed, so longer bonds may be left out.", "The remaining notes are on the crystal's structure and ground state.", "The gap in r²SCAN+rVV10 is typically 20 to 30% too narrow, by our tests."], "caution": "Some of these results are doubtful; see the notes after them.", "values": {"host_band_gap_eV": 3.96, "stable_charges": [1, 0, -1], "transition_levels": [{"charges": "+1/0", "above_valence_band_eV": 0.75, "below_conduction_band_eV": 3.21}, {"charges": "0/-1", "above_valence_band_eV": 1.02, "below_conduction_band_eV": 2.94}]}, "structure": {"cell": {"a": 12.017, "b": 8.018, "c": 4.726}, "sites": [["H", "4a", 0.2224, 0.1145, 0], ["H", "4a", 0.2495, 0.385, 0.1966], ["Te", "4a", 0.0603, 0.6404, 0.0437], ["Te", "4a", 0.1104, 0.0343, 0.4099], ["O", "4a", 0.0152, 0.9073, 0.6687], ["O", "4a", 0.0492, 0.546, 0.4057], ["O", "4a", 0.0762, 0.2349, 0.6123], ["O", "4a", 0.1484, 0.838, 0.2204], ["O", "4a", 0.209, 0.1693, 0.1837], ["O", "4a", 0.2323, 0.0048, 0.6764]], "relaxed_in": "r²SCAN+rVV10", "starting_structure": "a calculated one from the Materials Project"}, "ground_state": {"method": "r²SCAN+rVV10", "program": "our DFT code", "energy_above_hull_meV_per_atom": 0, "magnetic_order": "none"}, "notes_on_the_results": {"notes": ["As the Fermi level rises through the gap, the defect's charge goes from +1 to 0, then −1. (+1/0) lies 0.75 eV above the valence-band top and 3.21 eV below the conduction-band bottom. (0/−1) lies 1.02 eV above the valence-band top and 2.94 eV below the conduction-band bottom.", "Counting from the valence-band top, the study from r²SCAN+rVV10's energies, in the same gap, has (+1/0) unsettled at 0.75 eV; (0/−1) at 1.07 eV. That study's energy at a charge of 0 isn't plain r²SCAN's, whose self-interaction tends to spread a carrier. The trapped hole's energy is taken from its orbital, as calculated in the same structure without that carrier.", "At a charge of −1, it has 2 H at 1.03 to 1.06 Å, where O had 1 H at 0.99 Å. At a charge of 0, with one unpaired electron and 57% of the atoms' spin on one N, it has 1 H at 1.04 Å, where O had 1 H at 0.99 Å. At a charge of +1, it has 1 H at 1.05 Å, where O had 1 H at 0.99 Å, and lies 0.5 Å off the site.", "At a charge of −1, HSE06 leaves a force of 0.7 eV/Å, net of any in the perfect cell, on an atom, so that state might gain up to some tenths of an eV by relaxing. With self-interaction taken out, the study in r²SCAN traps a hole 1.07 eV from the valence-band top, at a charge of 0. Methods can differ by half an eV or more on such a carrier, even on one structure.", "HSE06 often makes so wide a gap too narrow, by a few tenths of an eV or, in the widest, by over 2 eV, so levels may lie further from one edge or both than is given, and one just inside the true gap may be missed.", "The remaining notes are on the crystal's structure and ground state.", "Only estimates put some other structures of this formula higher, so one may still be lower. They rest partly on a stored DFT result in our DFT code's r²SCAN+D4, shifted by a fit to the scale of our DFT code's r²SCAN+rVV10, and partly on a structure that a learned potential relaxed, and DFT didn't."]}, "run_times": {"this_property": ["Our DFT code, r²SCAN single point (40 atoms, 24 k-points): 26 s on 4 vCPUs (AMD EPYC).", "Our DFT code, r²SCAN single point (40 atoms, 96 k-points): 20 s on 16 vCPUs (AMD EPYC).", "Our DFT code, r²SCAN single point with band energies, 4 runs (40 atoms): from 10 s (24 k-points, bands at 7 k-points) to 26 s (24 k-points, bands at 44 k-points) on 16 vCPUs, summing to 62 s.", "Our DFT code, HSE06 single point with band energies (40 atoms, 18 k-points, bands at 2 k-points): 4.5 min on 16 vCPUs (Intel Xeon).", "Our DFT code, r²SCAN DFPT Γ-point phonons, permittivity and Born charges with their ground state (40 atoms, 24 k-points, further k-points of its own for the field's response): 4.7 min on 16 vCPUs (Intel Xeon).", "pydefect, finite-size charge corrections, 25 runs: 2 to 5 s each on 4 vCPUs (AMD EPYC), summing to 69 s.", "Its runs, timed or not, include those on the perfect crystal, and the semilocal search for the defect's structures."]}}